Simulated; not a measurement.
{"fragment": "I", "formula": "I", "covered_by": "P*, 8 in the cell, or 7.9 a nm²", "face": "RhAl(110)", "about": "Part of a network of reactions for the thermal atomic layer deposition of RhAl on itself. The slab was cut from the crystal at rev-vdW-DF2's lattice (a = 2.990 Å), and is 6.4 Å thick, with its lowest 50% of atoms held and Al and Rh outermost. In rev-vdW-DF2 it had the lowest surface energy of 8 endings of 5 low-index faces that aren't polar, each in its smallest cell, at chemical potentials midway between those of the film's equilibria with its two neighbouring solids. In rev-vdW-DF2's tests of this slab with Cl, CO and an adatom, a finer k-mesh than the energies' moved an energy of adsorption by up to 0.04 eV (2.3%), a wider cell (where the site was the same) by 0.009 eV (0.5%), and more held layers by 0.06 eV (3.7%), where the percentages are of those energies' mean size.", "method": "Plane-wave PAW DFT in our DFT code. rev-vdW-DF2 made the structures and vibrations, from starts that learned potentials proposed, and r²SCAN+rVV10, optB88-vdW and RPBE are single points on those structures. optB88-vdW is close kin to rev-vdW-DF2, so their agreement shows little. RPBE has no dispersion, so it binds large fragments too weakly, to the slab and to each other. A star marks what is adsorbed. Energies are electronic, with no zero-point energy unless they say so. PET-MAD ran with D3 dispersion. The slab is Al32Rh32, with its lowest 32 atoms held, in a cell of 1.01 nm² by 25 Å, with a dipole correction. Its k-mesh is 2×2 shifted for structures and 3×3 for energies, which are extrapolated from a Gaussian smearing of 0.2 eV. Each energy had a search for lower electronic states. rev-vdW-DF2's also tested for a magnet, and the other methods have spin only where it found one. In a bond or a structure the slab's atoms are marked (s) and the layer's (l), and z is from the slab's highest atom under the layer alone. Atoms count as bonded within 1.22 times the sum of their covalent radii plus 0.1 Å, and hollows of different stacking aren't told apart. Wavenumbers are with the slab held still, so by the reduced mass the stretch of a bond to one of its atoms is too low, by up to about half where that atom is much the lighter. The layer is held still too, so the stretch of a heavy atom's bond to one of its light atoms can be several times too low. The layer serves as the surface. Its atoms stay near their places in the lowest arrangement found in which all touch the slab, and none of the slab's moves by over about 1.8 Å. Each energy is taken against that layer alone. Whatever the equation names is added to the whole layer. Whether such a layer would form, or last at a process's temperature, isn't tested here.", "the_layer_alone_in_rev-vdW-DF2": {"copies_by_their_bonds": {"P to 2 Al and 1 Rh": 4, "P to 1 Al and 1 Rh": 4}, "contacts_of_bonding_length_between_copies": {"P–P": 8}}, "known_errors": ["Against 9 binding energies of H, O and small molecules on Ru, Rh and Ir, derived from measurements, the mean absolute error was 0.33 eV (29% of the mean size) in rev-vdW-DF2, 0.49 (43%) in r²SCAN+rVV10, 0.33 (29%) in optB88-vdW and 0.29 (25%) in RPBE. In rev-vdW-DF2, all of them were too strong. RPBE's error is mostly that of NH₃ and two alkanes, which it binds too weakly or not at all. In rev-vdW-DF2, 7 differences between them of over 0.2 eV (0.61 on average) were 25% off, and 100% had the right sign. So rev-vdW-DF2 missed our pass mark (0.2 eV and 25%, with differences under 50% off and 85% right in sign). Trends between faces are barely tested. No measured case had a halogen, a precursor or a large ligand, or was on Mo or a compound.", "That check is of clean faces. Among spectators only two values were checked, water's binding among O on Ru and CO's barrier to burning among O on Rh (with 0.44 of a layer, against the measured 0.5), and the mean absolute error was 0.18 eV (20% of the mean size) in rev-vdW-DF2, 0.33 (37%) in r²SCAN+rVV10, 0.18 (21%) in optB88-vdW and 0.27 (30%) in RPBE. These are too few for a pass.", "A lower arrangement may exist. A fragment that is no step's reactant has seldom had such a start.", "Of 161 random states and tops on covered faces, a search twice as long from another seed found one lower by over 0.1 eV for 29 (18%), by 1.12 eV at most, and only a higher one for 25. It found one for 1 of the 2 that had none.", "In 14 random cases with no spin in the narrower cells, VASP's r²SCAN+rVV10 gave the saddles' heights over their two ends within 0.008 eV of this program's on average (1.0% of their mean size), and 0.04 eV at worst."], "search": "The learned potential PET-MAD relaxed 32 starts. Another learned potential relaxed the lowest again, with more starts. DFT relaxed 4 of the proposed structures.", "reaction": "I(g) → I*", "its_energy_eV": {"covered": {"rev-vdW-DF2": -2.06, "r²SCAN+rVV10": -1.93, "optB88-vdW": -2.11, "RPBE": -1.41, "range": "0.70 eV, 37% of their mean size (0.18 eV without RPBE)", "signs": "agree"}, "clean": {"rev-vdW-DF2": -3.13, "r²SCAN+rVV10": -3.28, "optB88-vdW": -3.07, "RPBE": -2.54}}, "rise_from_the_clean_face_eV": {"rev-vdW-DF2": 1.07, "r²SCAN+rVV10": 1.35, "optB88-vdW": 0.95, "RPBE": 1.13, "range": "0.40 eV, 36% of their mean size (0.40 eV without RPBE)", "signs": "agree"}, "in_rev-vdW-DF2": {"bonded": "I to 1 Al", "bonded_on_the_clean_face": "I to 1 Al and 2 Rh", "bonds_to_the_slab_Å": {"I1–Al(s)": [2.67]}, "bader_charge_e": -0.58, "work_function_eV": {"the_layer_alone": 5.0, "with_it": 5.29}, "structure_Å": "I1 0.00 0.00 3.23; Al(s) 0.00 0.00 0.56"}, "run_times": ["a search for a fragment's layers with the learned potential PET-MAD (82 atoms): 1,605 s on 16 vCPUs (AMD EPYC).", "anneals by molecular dynamics, and relaxations with a learned potential, and not DFT (72 atoms): 125 s on one shared H100.", "relaxations with a learned potential, and not DFT, 2 runs (72 to 73 atoms): 2 to 3 s each on one shared H100.", "rev-vdW-DF2 relaxation of a slab in our DFT code, 9 runs (72 to 73 atoms): 60 to 360 s each on 16 vCPUs (AMD EPYC, Intel Xeon).", "rev-vdW-DF2 single point on a slab in our DFT code, with a search for lower electronic states, 4 runs (72 to 73 atoms): 23 to 224 s each on 16 vCPUs (AMD EPYC).", "a search for a fragment's poses with the learned potential PET-MAD (73 atoms): 49 s on 16 vCPUs (Intel Xeon).", "r²SCAN+rVV10 single point on a slab in our DFT code, with a search for lower electronic states, 2 runs (72 to 73 atoms): 74 to 292 s each on 16 vCPUs (AMD EPYC, Intel Xeon).", "optB88-vdW single point on a slab in our DFT code, with a search for lower electronic states, 2 runs (72 to 73 atoms): 36 to 71 s each on 16 vCPUs (AMD EPYC, Intel Xeon).", "RPBE single point on a slab in our DFT code, with a search for lower electronic states, 2 runs (72 to 73 atoms): 38 to 85 s each on 16 vCPUs (AMD EPYC, Intel Xeon).", "rev-vdW-DF2 force constants of an adsorbate by finite differences in our DFT code (73 atoms): 78 s on 16 vCPUs (AMD EPYC)."]}